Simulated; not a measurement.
{"formula": "AgGa6Al3", "space_group": "Cmc2_1", "property": "orbital make-up of the electronic states", "method": {"name": "r²SCAN, with Löwdin's projections of the states", "program": "our DFT code", "known_error": "In our tests on 61 crystals, our DFT code and VASP agreed within 0.05 eV on a centre and 1 point on a share nine times in ten, but another choice of orbitals often changes a share by 10 to 60% of itself, and typically moves a centre by 0.1 eV, or by 0.3 for an early metal's d and 0.7 for a metal's p."}, "notes": ["Our DFT code projects the states on free atoms' orbitals, made orthogonal by Löwdin's method, and our own script averages over energy, so counts and shares are approximate.", "A shell's centre is the mean energy of the middle 80% of its filled states, over all its element's atoms, and its marks are the means around their 10% and 90% points. Its count includes its share of the bonds, so a formally empty shell has one too.", "Energies are from the Fermi level, and states are counted down to −12 eV, or −17 for Ga 4s, Ga 4p and Al 3p. A shell may have gaps between its marks, so its centre is a mean and needn't be a level. Weight in a distant band can pull a mark far out, and the centre too.", "Densities of states are of both spins, and are converged to about 5%, except beside narrow peaks and in dips. Those at the Fermi level are averaged over about 0.1 eV, so beside a steep edge they take in its tail.", "The rest of the states lies in shells that aren't named, such as most elements' outer s, or in no orbital, as between the atoms. Most metals' empty p shells aren't projected on, so their neighbours' counts and shares take in part of that weight."], "structure": {"cell": {"a": 8.355, "b": 14.692, "c": 6.135}, "sites": [["Ag", "4a", 0, 0.1738, 0], ["Ga", "4a", 0, 0.0326, 0.3037], ["Ga", "4a", 0, 0.2379, 0.3934], ["Ga", "8b", 0.1765, 0.4786, 0.8391], ["Ga", "8b", 0.203, 0.2934, 0.7883], ["Al", "4a", 0, 0.3984, 0.5362], ["Al", "8b", 0.1673, 0.1165, 0.6517]], "relaxed_in": "r²SCAN", "starting_structure": "a calculated one from the Alexandria database"}, "values": {"filled_shells": {"Ag 4d": {"electrons_per_atom": 9.7, "centre_eV": -5.4, "lower_mark_eV": -6.3, "upper_mark_eV": -4.3}, "Ga 4s": {"electrons_per_atom": 1.2, "centre_eV": -5.88, "lower_mark_eV": -9.9, "upper_mark_eV": -1.3}, "Ga 4p": {"electrons_per_atom": 2.0, "centre_eV": -3.81, "lower_mark_eV": -8.6, "upper_mark_eV": -0.7}, "Al 3p": {"electrons_per_atom": 2.0, "centre_eV": -4.17, "lower_mark_eV": -9.0, "upper_mark_eV": -0.8}}, "states_at_the_fermi_level_per_eV_per_atom": 0.28, "mean_states_per_eV_per_atom_in_ranges_from_the_fermi_level": {"−1.5 to 0 eV": 0.36, "−0.3 to 0 eV": 0.3, "0 to 0.3 eV": 0.26, "0 to 1.5 eV": 0.34}, "shares_at_the_fermi_level_percent": {"Ga 4p": 52, "Al 3p": 20, "Ga 4s": 16, "Ag 4d": 2, "the rest": 10}, "states_at_the_fermi_level_per_eV_per_atom_of_its_element": {"Ag 4d": 0.048, "Ga 4s": 0.075, "Ga 4p": 0.24, "Al 3p": 0.19}}, "ground_state": {"method": "r²SCAN", "program": "our DFT code", "energy_above_hull_meV_per_atom": 120, "magnetic_order": "none"}, "notes_on_the_results": {"notes": ["Within 1.5 eV of the Fermi level the density of states, per eV and atom and averaged over about 0.1 eV, is highest (0.40) at −0.70 eV. Within 1.5 eV of the Fermi level it is lowest (0.26) at +0.20 eV."]}, "run_times": {"this_property": ["Our DFT code, r²SCAN single point with density of states (20 atoms, 150 k-points, 891-point k-mesh for the density of states): 2.7 min on 16 vCPUs (Intel Xeon)."]}}